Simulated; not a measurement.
{"formula": "Li3HoBi2S6", "space_group": "C2/m", "property": "refractive index and optical absorption", "method": {"name": "r²SCAN by independent particles, moved to HSE06's gap, without excitons, local fields, phonons or spin–orbit coupling", "program": "Our DFT code (and our DFT code for the ground state's spin–orbit coupling)", "known_error": "We have no test with 4f electrons held in the core, and in our tests on 54 other crystals with direct gaps over 1.2 eV, it missed the refractive index measured below the gap by 3% on average."}, "notes": ["If p, d or f levels of Bi form a band edge, spin–orbit coupling mixes them, which can brighten a weak or forbidden transition, though not one that parity forbids, and can shrink the spread between polarisations. The 4f electrons of Ho are held in the core, so every transition from or to them is missing, and the real crystal can absorb light below these onsets.", "The onsets share the error of HSE06's gap. In our tests on 56 compounds of Tl, Pb or Bi, HSE06 without spin–orbit coupling missed the measured gap by 0.5 eV on average, and was usually too wide.", "Coordinates of k are in the reciprocal axes of the conventional cell.", "The remaining notes are on the crystal's structure and ground state.", "Ho is calculated as trivalent, with its 4f electrons held in the core, so their moment and levels are left out. Its PAW file is pslibrary's, regenerated with an added f projector that was set by agreement with VASP.", "Without spin–orbit coupling, the gap in r²SCAN of a compound of Pb, Bi or Po can be far wider than the real one, as it is in PbTe and Bi₂Te₃.", "With spin–orbit coupling a gap in r²SCAN is usually too narrow, so it needn't be nearer the real one than the gap without."], "structure": {"cell": {"a": 6.837, "b": 11.85, "c": 6.655, "beta": 110.05}, "sites": [["Li", "2a", 0, 0, 0], ["Li", "4g", 0, 0.3252, 0], ["Ho", "2d", 0, 0.5, 0.5], ["Bi", "4h", 0, 0.1657, 0.5], ["S", "4i", 0.2599, 0, 0.755], ["S", "8j", 0.2481, 0.3378, 0.7568]], "relaxed_in": "r²SCAN", "starting_structure": "a calculated one from the Alexandria database"}, "values": {"refractive_index_at_long_wavelengths": 2.79, "electronic_permittivity": 7.77, "refractive_index_at_589_nm": 3.04, "refractive_index_at_589_nm_by_polarisation": {"perpendicular to the ab plane": 2.91, "along a": 3.11, "along b": 3.11}, "birefringence_at_long_wavelengths": 0.146, "birefringence_at_589_nm": 0.199, "abbe_number": 8.7, "onset_of_direct_absorption_at_1_per_μm_eV": 3.15, "onset_above_band_gap_eV": 0.56, "onset_of_direct_absorption_at_10_per_μm_eV": 3.32, "direct_absorption_at_589_nm_per_μm": 0, "efficiency_of_an_ideal_solar_cell_0.5_μm_thick_by_direct_absorption_percent": 2.9}, "ground_state": {"method": "r²SCAN", "program": "Our DFT code, and our DFT code for spin–orbit coupling", "energy_above_hull_meV_per_atom": 3, "magnetic_order_without_4f_moments": "none"}, "notes_on_the_results": {"notes": ["Every transition is moved up by 0.30 eV, which makes the least direct gap 2.89 eV, as in HSE06. The band gap in HSE06 is 2.59 eV, and without phonons nothing is absorbed between the two.", "The transition across r²SCAN's least direct gap, at the zone-boundary point k = (0, 1, 0), is forbidden or nearly so: its Kane energy 2|p|²/m is under 0.01 eV. The first transition at that point whose mean Kane energy is 1 eV or more lies 0.48 eV higher.", "Some polarisation reaches 1 per μm at 3.13 eV, and at 3.21 eV all of them do, a spread of 0.08 eV. The first polarisation lies nearly perpendicular to the ab plane and the last along a, 85° apart.", "Up to 10 eV, the mean ε₂, smoothed by 0.1 eV, has peaks of 18 at 4.7 eV and 6.6 at 7.3 eV.", "The mean indices, the absorption, its onsets and the efficiency are from n and k averaged over the three principal polarisations, whose permittivities are the eigenvalues of the complex tensor. The electronic permittivity is the mean of those eigenvalues in the static limit, and so needn't be the mean index squared.", "Sunlight (AM1.5G) offers 5.1 mA/cm² above the band gap of 2.59 eV, of which a film 500 nm thick on a mirror, with no reflection at its front, absorbs 1.4 by direct transitions. With only the radiative loss of a perfect absorber with that gap, a film's efficiency would be 2.9%. With so indirect a gap a real film also absorbs with a phonon's help, as silicon does, and could be far more efficient.", "Spin–orbit coupling, which is left out, narrows the least direct gap by an estimated 0.58 eV, and may move the onsets by as much. The Abbe number would be lower, with the edge so near to blue light. A solar cell's efficiency could be far from this one. That estimate is from r²SCAN's gaps with and without the coupling, in our DFT code.", "The remaining notes are on the crystal's structure and ground state.", "The earlier builds can't add it with PAW files that hold 4f electrons in the core. The two runs' gaps are 1.67 eV with the coupling and 2.30 eV without it, and the gap that is given adds that change to the ground state's own."]}, "run_times": {"this_property": ["Our DFT code, HSE06 single point with band energies (12 atoms, 36 k-points, bands at 4 k-points): 3.0 min on 16 vCPUs (Intel Xeon).", "Our DFT code, r²SCAN single point with independent-particle optics (12 atoms, 80 k-points, 97 bands, k·p interpolation between the k-points): 86 s on 4 vCPUs (Intel Xeon).", "Our DFT code, r²SCAN single point with independent-particle optics (12 atoms, 80 k-points, 1 k-point for the optics, 28 empty bands): 43 s on 4 vCPUs (Intel Xeon).", "Together these used 56 vCPU-minutes."]}}